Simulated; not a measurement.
{"formula": "Ta2MoPd", "space_group": "P4/mmm", "property": "Bader charges", "method": {"name": "r²SCAN, with Bader's analysis of the density", "program": "our DFT code", "known_error": "In our tests on over 100 crystals, our DFT code's and VASP's mean charges of an element differed by 0.01 e in the median, and by about 0.3 e at most, in perchlorates, where our DFT code's match a calculation with all the electrons."}, "notes": ["A Bader charge is not an oxidation state: in a salt it's usually smaller, and in an alloy it also counts how the atoms share the space.", "Our own script averages the atoms' charges, and gives any maximum of the density on a bond between two like atoms of a non-metal or metalloid to those atoms.", "Electrons between the atoms, as in an electride, count as an atom's unless the density has a maximum there.", "The values leave out spin–orbit coupling."], "structure": {"cell": {"a": 3.255, "c": 6.263}, "sites": [["Ta", "2g", 0, 0, 0.2393], ["Mo", "1c", 0.5, 0.5, 0], ["Pd", "1d", 0.5, 0.5, 0.5]], "relaxed_in": "r²SCAN", "starting_structure": "a calculated one from the Alexandria database"}, "values": {"mean_charges_e": {"Ta": 0.87, "Mo": -0.54, "Pd": -1.2}, "mean_basin_volumes_Å3": {"Ta": 15.1, "Mo": 17.1, "Pd": 19.0}}, "ground_state": {"method": "r²SCAN", "program": "our DFT code", "energy_above_hull_meV_per_atom": 84, "magnetic_order": "none"}, "run_times": {"this_property": ["Our DFT code, r²SCAN single point with Bader charges (4 atoms, 3,150 k-points): 35 s on 4 vCPUs (Intel Xeon)."]}}